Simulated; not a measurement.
{"formula": "Eu4OBr6", "space_group": "P6_3mc", "property": "surface energy and band edges", "of": {"face": "(1 1 -2 0)", "termination": "Br (out of EuBr2), with EuBr (out of EuBr2) at 0.91 Å and Eu2OBr2 at 2.86 Å beneath it as cut"}, "method": {"name": "r²SCAN+rVV10 on a slab, with HSE06 for the band edges that are marked so", "program": "our DFT code", "known_error": "Magnets with a gap are untested, and on ten faces of other crystals ionisation energies were on average 0.8 eV too low in r²SCAN and 0.4 eV off in HSE06, and up to 1.7 and 1.1 too low."}, "notes": ["The slab was started in the crystal's magnetic order, and no other was tried at the face.", "The moments are sizes, for each element's outermost atoms, however deep those lie. Each is within a sphere whose radius is about 0.4 of its atom's shortest bond, so a change in that bond at the face changes the value by that alone.", "The cut isn't flat, but goes round some atoms.", "The cut breaks 16.0 Eu–Br (3.11 to 3.71 Å) bonds per nm², for the two new faces together.", "The slab's atoms weren't shaken in DFT, so any distortion that orders the orbitals at the face may have been missed. In our tests with a U on six faces whose ions have a choice of orbitals, shaking lowered two surface energies, by 12 and 23%.", "The slab is bare and stoichiometric. A learned potential (PET-OMat) chose its cut and starting positions, from which r²SCAN+rVV10 relaxed it, with its middle held. A reconstruction may have been missed.", "The remaining notes are on the crystal's structure and ground state.", "r²SCAN can make the volume of a compound of divalent Eu 5% too small.", "r²SCAN puts europium's filled 4f states too high, so the real gap may be much wider than r²SCAN's.", "r²SCAN+rVV10 can choose the wrong magnetic order, or give one to a crystal that really has none."], "values": {"surface_energy_J_per_m2": 0.36, "ionisation_energy_eV": 3.37, "electron_affinity_eV": 2.14, "ionisation_energy_hse06_eV": 5.04, "electron_affinity_hse06_eV": 1.92, "gap_at_face_eV": 1.23, "tensile_surface_stress_averaged_over_directions_N_per_m": 0.2, "outer_atoms_move_out_from_slab_middle_A": {"Br": -0.07}, "moment_within_spheres_of_topmost_atoms_μB": {"Eu": 6.7}, "their_moment_within_spheres_in_the_crystal_μB": {"Eu": 6.7}}, "structure": {"cell": {"a": 9.734, "c": 7.421}, "sites": [["Eu", "2b", "1/3", "2/3", 0], ["Eu", "6c", 0.2002, 0.7998, 0.4151], ["O", "2b", "1/3", "2/3", 0.3149], ["Br", "6c", 0.1376, 0.8624, 0.028], ["Br", "6c", 0.4668, 0.5332, 0.7102]], "relaxed_in": "r²SCAN+rVV10", "starting_structure": "a measured one from the Crystallography Open Database", "slab": {"atoms": 110, "thickness_A": 24.3, "surface_cell": {"a": 7.42, "b": 16.86, "gamma": 90.0}}}, "ground_state": {"method": "r²SCAN+rVV10", "program": "our DFT code", "energy_above_hull_meV_per_atom": 0, "magnetic_order": "ferromagnetic"}, "notes_on_the_results": {"notes": ["The band edges in HSE06 rest on its gap for the crystal, of 3.12 eV. With divalent europium this gap depends on the code: VASP's is usually about 0.3 eV narrower than our DFT code's."]}, "run_times": {"this_property": ["The learned potential PET-OMat, first guess at the structure, which DFT may not use (22 atoms): 8 s on 4 vCPUs (AMD EPYC).", "The learned potential PET-OMat, screening and relaxations of candidate slabs, 4 runs: from 1.8 min (at most 96 atoms, 1 face) to 5.8 min (at most 96 atoms, 11 faces) on 16 vCPUs (AMD EPYC), summing to 12 min.", "Our DFT code, r²SCAN+rVV10 relaxation in a fixed cell, 5 runs (spin-polarised, cell with vacuum): from 87 s (44 atoms, 6 k-points, 4 steps) to 4.8 min (88 atoms, 3 k-points, 5 steps) on 16 vCPUs (AMD EPYC), summing to 15 min.", "Our DFT code, r²SCAN+rVV10 single point, 7 runs (spin-polarised, cell with vacuum): from 49 s (44 atoms, 4 k-points) to 3.8 min (110 atoms, 6 k-points) on 16 vCPUs (AMD EPYC), summing to 14 min.", "Our DFT code, r²SCAN+rVV10 single point, 3 runs (22 atoms, spin-polarised): from 57 s (3×3×3 k-mesh) to 89 s (30 k-points) on 4 vCPUs (AMD EPYC), summing to 3.5 min.", "Our DFT code, r²SCAN+rVV10 single point with band energies, 3 runs (spin-polarised): from 20 s (22 atoms, 3×3×3 k-mesh, bands at 1 k-point) to 17 min (110 atoms, 6 k-points, bands at 14 k-points, cell with vacuum) on 16 vCPUs (AMD EPYC), summing to 23 min.", "Our DFT code, HSE06 single point with band energies (22 atoms, 3×3×3 k-mesh, bands at 1 k-point, spin-polarised): 71 s on 32 vCPUs (AMD EPYC).", "Our DFT code, HSE06 single point, 2 runs (spin-polarised, cell with vacuum): 3.9 min (44 atoms, 4 k-points) and 6.9 min (66 atoms, 2 k-points) on 16 vCPUs (AMD EPYC).", "Together these used 21 vCPU-hours.", "These runs were for 3 cuts of its faces together."]}}